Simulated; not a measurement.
{"material": "amorphous Ge₃₈As₂₈Se₃₄", "family": "selector and phase-change alloys", "design": {"base": "Ge", "second": "Se", "second_percent": 34, "third": "As", "third_percent": 28, "fourth": null, "fourth_percent": 0}, "nominal_atomic_percent": {"As": 28.0, "Ge": 38.0, "Se": 34.0}, "method": "One cell of this glass, which learned potentials quenched from the melt and DFT then relaxed. One cell's values scatter about the glass's. The melts were cooled under a load, which was chosen to bring six trial glasses near their measured densities. So fast a quench leaves more disorder than a real glass has, and the composition may really crystallise or unmix. VASP then calculated the cells in r²SCAN+rVV10 at one k-point, without spin. A cell counts as relaxed if no force is over 0.15 eV/Å. A learned potential proposes how the ions follow a strain or a field, and directions in which it slides are pinned. That can leave one cell's modulus a fifth too high. The moduli are Voigt's averages, an upper bound. Neighbours are counted within 0.4 Å of the sum of their covalent radii but not across four-membered rings, and their means are over the atoms. The mean bond length averages each kind of bond's median. The formation energy is from the elements' crystals and molecules, whose runs had their own cutoff and k-meshes, with no correction. The electrons' responses are plain r²SCAN's. The spectrum is of independent electrons on a finer mesh, with the empty bands raised by HSE06's shift. Tauc's line is fitted where α is 100,000 to 400,000 per cm. The index is at 1550 nm, from that spectrum alone. The index leaves out the defects' absorption, below the Tauc gap or under 0.25 eV in r²SCAN. A nearly gapless cell's index can be a fifth from the others'.", "check_against_measurements": {"summary": "Against measurements on chalcogenide films and glasses, this method's mean error, and its root-mean-square error in a change, were: density 3% low and 4% (32 cases, and 1 with no value); Young's modulus 14% low and 20% (32 cases); index 7% high and 11% (18 cases); dielectric constant κ 4% high and 24% (8 cases, and 2 with no value); Tauc gap 22% low and 29% (27 cases). Over amorphous materials of all sorts, they were 1% high and 2% for 50 bond lengths, and 1% high and 13% for 53 coordination numbers. Between like materials the Tauc gap did no better than predicting no change. There were too few cases to judge dielectric constant κ. No formation energy or thermal conductivity was compared.", "properties": {"density": {"bar": "met", "least_change_taken_as_resolved": "10%"}, "Young's modulus": {"bar": "missed, with an error in a change of 20%, against a bar of 13% and 44% for predicting no change", "least_change_taken_as_resolved": "22%"}, "refractive index": {"bar": "missed, with an error in a change of 11%, against a bar of 3.5% and 22% for predicting no change", "least_change_taken_as_resolved": "13%"}, "mean bond length": {"bar": "missed, with an error in a change of 2.7% among films, against a bar of 2% and 22% for predicting no change", "least_change_taken_as_resolved": "4%"}, "mean coordination number": {"bar": "missed, with an error in a change of 13% (15% among films), against a bar of 10% and 69% for predicting no change", "least_change_taken_as_resolved": "17%"}}, "failed": {"Tauc gap, between like materials": "an error in a change of 29%, against a bar of 9% and 24% for predicting no change"}}, "atoms_in_the_cell": {"As": 28, "Ge": 38, "Se": 34}, "density_g_per_cm3": 4.774, "youngs_modulus_gpa": 32.137, "mean_coordination": 3.06, "mean_bond_length_angstrom": 2.451, "formation_energy_ev_per_atom": -0.051, "refractive_index": 3.72, "tauc_gap_ev": 1.025, "bulk_modulus_gpa": 22.68, "shear_modulus_gpa": 12.714, "hse06_gap_between_levels_at_gamma_ev": 0.617, "failures": ["It gave no response to a field. Its gap in r²SCAN is under 0.25 eV, which is too narrow for a finite field."], "structure_from_the_learned_potential": {"cubic_cell_side_angstrom": 13.823, "positions_angstrom": {"As": [[12.559, 11.46, 13.064], [6.406, 4.618, 5.909], [6.763, 11.862, 0.73], [6.768, 12.353, 12.156], [1.406, 6.986, 7.612], [12.674, 3.274, 8.058], [6.387, 1.535, 9.847], [9.136, 9.364, 12.644], [3.608, 6.597, 3.814], [8.451, 11.109, 8.865], [7.562, 7.606, 3.389], [8.732, 5.178, 6.477], [10.435, 13.546, 2.048], [0.78, 1.909, 12.788], [12.787, 6.474, 7.554], [7.135, 0.472, 1.016], [1.815, 9.453, 12.073], [2.949, 0.29, 10.396], [13.569, 12.699, 11.165], [11.543, 1.546, 9.411], [4.101, 10.422, 11.649], [1.7, 13.431, 12.436], [0.068, 3.926, 10.076], [6.974, 10.407, 4.637], [4.404, 11.709, 1.398], [9.605, 11.192, 2.176], [12.333, 9.192, 9.899], [8.8, 12.035, 4.38]], "Ge": [[7.568, 0.16, 3.409], [12.023, 1.91, 12.615], [12.802, 13.336, 5.463], [7.488, 10.27, 11.007], [3.775, 5.068, 13.133], [7.65, 6.457, 8.239], [12.436, 12.589, 3.111], [4.785, 1.326, 1.221], [5.063, 0.55, 11.651], [7.119, 13.231, 8.781], [12.068, 8.833, 7.404], [0.239, 1.646, 1.294], [11.568, 6.929, 3.834], [0.534, 10.549, 10.278], [3.418, 1.371, 3.448], [0.582, 4.059, 4.783], [8.443, 1.92, 11.168], [3.51, 11.844, 9.691], [13.789, 7.974, 4.364], [1.928, 4.86, 8.81], [7.436, 5.481, 11.92], [0.757, 2.42, 6.694], [3.067, 8.908, 3.231], [9.368, 7.178, 5.048], [5.047, 11.685, 3.812], [6.648, 10.304, 7.143], [1.602, 6.301, 5.249], [13.077, 6.309, 10.061], [1.357, 7.139, 11.312], [10.982, 10.537, 11.467], [9.032, 13.553, 12.293], [5.782, 6.826, 5.009], [10.559, 0.42, 7.44], [12.997, 4.886, 1.736], [7.01, 3.81, 3.72], [9.295, 7.16, 11.54], [12.678, 7.801, 13.49], [11.226, 13.49, 13.553]], "Se": [[4.518, 9.303, 1.398], [5.454, 0.102, 4.667], [12.063, 4.555, 4.227], [4.334, 2.516, 12.974], [13.681, 9.809, 5.907], [11.107, 6.724, 1.423], [6.573, 4.956, 9.732], [5.739, 7.915, 7.232], [3.174, 10.673, 4.874], [5.027, 12.274, 7.776], [1.871, 10.816, 8.338], [9.897, 9.187, 6.275], [4.905, 3.379, 2.652], [11.71, 12.162, 7.225], [11.789, 10.328, 2.764], [1.229, 0.19, 6.001], [8.15, 5.435, 2.452], [3.34, 5.895, 10.581], [8.213, 0.514, 6.955], [5.793, 6.404, 13.35], [0.631, 13.212, 2.007], [11.86, 2.622, 1.313], [10.124, 12.547, 10.356], [9.331, 7.782, 9.243], [8.691, 2.197, 3.903], [8.132, 3.457, 12.967], [0.838, 8.927, 2.37], [9.794, 3.142, 9.59], [0.772, 6.178, 13.451], [1.5, 3.333, 2.632], [11.422, 6.042, 11.945], [5.605, 8.897, 10.514], [11.458, 1.477, 5.473], [2.928, 3.117, 7.534]]}}, "structure_relaxed_by_dft": {"cubic_cell_side_angstrom": 13.792, "positions_angstrom": {"As": [[12.517, 11.369, 12.925], [6.451, 4.479, 5.853], [6.836, 11.752, 0.679], [6.773, 12.147, 12.067], [1.329, 6.932, 7.605], [12.653, 3.291, 8.044], [6.375, 1.557, 10.092], [9.092, 9.434, 12.457], [3.629, 6.682, 3.906], [7.888, 11.024, 8.464], [7.509, 7.661, 3.544], [8.752, 5.061, 6.515], [10.391, 13.362, 2.022], [0.873, 1.813, 12.937], [12.715, 6.368, 7.29], [7.361, 0.371, 0.85], [1.898, 9.454, 11.948], [2.974, 0.31, 10.596], [13.55, 12.675, 11.101], [11.504, 1.497, 9.366], [4.127, 10.501, 11.499], [1.687, 13.277, 12.525], [0.036, 3.912, 10.069], [6.819, 10.497, 4.896], [4.443, 11.654, 1.353], [9.476, 11.031, 2.182], [12.41, 9.122, 9.853], [8.723, 12.001, 4.376]], "Ge": [[7.612, 0.186, 3.268], [12.055, 1.853, 12.654], [12.799, 13.318, 5.428], [7.412, 10.14, 10.724], [4.124, 4.977, 0.428], [7.623, 6.277, 8.328], [12.382, 12.431, 3.149], [5.019, 1.166, 0.293], [5.131, 0.258, 11.762], [7.034, 13.346, 8.723], [12.051, 8.722, 7.354], [0.201, 1.46, 1.438], [11.525, 6.894, 3.866], [0.608, 10.549, 10.17], [3.71, 1.287, 2.564], [0.567, 4.06, 4.795], [8.453, 1.95, 11.338], [3.546, 11.977, 9.522], [13.724, 7.953, 4.369], [1.922, 4.866, 8.871], [7.487, 5.455, 12.145], [0.792, 2.441, 6.702], [3.055, 8.978, 3.28], [9.337, 7.157, 5.143], [5.06, 11.715, 3.764], [5.675, 10.487, 7.22], [1.57, 6.302, 5.254], [12.994, 6.355, 9.989], [1.35, 7.083, 11.358], [10.937, 10.558, 11.228], [9.057, 13.444, 12.162], [5.8, 6.751, 5.168], [10.479, 0.462, 7.378], [12.907, 4.729, 1.668], [6.995, 3.843, 3.601], [9.301, 7.115, 11.587], [12.702, 7.781, 13.491], [11.178, 13.358, 13.469]], "Se": [[4.521, 9.254, 1.421], [5.352, 0.302, 4.304], [12.036, 4.509, 4.124], [4.685, 3.101, 12.716], [13.627, 9.798, 5.893], [11.092, 6.784, 1.505], [6.59, 4.875, 9.97], [5.829, 7.687, 7.403], [3.036, 10.902, 4.71], [4.824, 13.041, 7.692], [1.876, 10.949, 8.2], [9.862, 9.157, 6.388], [4.784, 3.578, 2.714], [11.71, 12.198, 7.224], [11.665, 10.192, 2.835], [1.271, 0.274, 5.821], [8.223, 5.536, 2.512], [3.282, 5.83, 10.611], [8.142, 0.651, 6.883], [5.931, 6.514, 13.583], [0.609, 12.957, 1.988], [11.748, 2.347, 1.396], [10.097, 12.578, 10.134], [9.272, 7.682, 9.277], [8.713, 2.249, 3.686], [8.384, 3.463, 13.188], [0.838, 8.988, 2.4], [9.725, 3.085, 9.642], [0.85, 6.203, 13.574], [1.398, 3.31, 2.631], [11.408, 6.012, 12.019], [5.501, 8.703, 10.723], [11.426, 1.472, 5.392], [2.942, 3.137, 7.544]]}}, "run_times": ["melt and quench on a learned NEP in LAMMPS, and an anneal on PET-MAD-S 1.6, 6 runs (100 atoms): 758 to 913 s each on 4 vCPUs (Intel Xeon).", "r²SCAN+rVV10 relaxation in VASP, 6 runs (100 atoms): 451 to 1,382 s each on 16 vCPUs (AMD EPYC, Intel Xeon).", "r²SCAN response to a field in VASP, 3 runs (100 atoms): 1,201 to 4,491 s each on 16 vCPUs (AMD EPYC, Intel Xeon).", "r²SCAN+rVV10 elastic constants in VASP, 6 runs (100 atoms): 593 to 1,053 s each on 16 vCPUs (AMD EPYC, Intel Xeon).", "HSE06 levels in VASP, 4 runs (100 atoms): 106 to 168 s each on 16 vCPUs (Intel Xeon).", "r²SCAN optical spectrum in VASP, 4 runs (100 atoms): 316 to 831 s each on 16 vCPUs (Intel Xeon).", "r²SCAN+rVV10 force constants in VASP, 2 runs (100 atoms): 390 to 430 s each on 16 vCPUs (Intel Xeon).", "r²SCAN response to a field in VASP, with no result: 100 s on 16 vCPUs (AMD EPYC)."]}